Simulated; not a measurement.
{"material": "amorphous Si₂N₂O", "defect": "Re in place of Si", "method": "These results are calculated by density functional theory, in the hybrid HSE06 unless a key names another functional. The film is modelled by 6 periodic cells, with no surface, which were chosen from 32 for a low energy, a wide gap and few dangling bonds. First the learned potential PET-MAD-S 1.6 quenched 1 from the melt at about 60 K/ps, with springs to keep hot anions from pairing; learned NEP potentials quenched 5 from the melt at about 4 K/ps and a chosen density, with springs against gas molecules, and the learned PET-MAD-S 1.6 annealed those. r²SCAN then aged each by keeping whichever of over 100 local disturbances lowered it, and r²SCAN+rVV10 relaxed it to zero stress. Plain r²SCAN then relaxed its atoms once more. Each site is a random Si atom of a cell. The film only relaxes about the defect, and isn't melted or annealed with it, so an impurity that was there during growth may be bonded otherwise. Our plane-wave PAW DFT code relaxed each charge at fixed volume and spin, first in r²SCAN (500 eV) from distorted starts and from the neighbouring charges' structures, and then in HSE06 (450 eV) from the best of those, at the k-point (¼, ¼, ¼), with Γ too for the band edges. Spin–orbit coupling and zero-point motion are left out. Charged cells have Kumagai and Oba's correction, and vertical levels that of Gake et al., both in our own code, with the film's dielectric constants from perturbation theory in r²SCAN, at Γ in one to three of its cells.", "known_error": "In our tests, mostly on vacancies, H and main-group guests in oxides and nitrides, a site's thermodynamic level in HSE06 moved by 0.05 eV in VASP at the same structures (root mean square), by 0.2 in a cell four times as large, and by 0.2 with 60% more starts, which moved a mean of six sites by 0.1. Most hardly moved, and a few by 1 eV or more. Those starts moved HSE06's vertical levels by 0.4 eV, and formation energies in both HSE06 and r²SCAN by 0.2, apart from two sites in Si₃N₄. Where we compared them, HSE06's gaps of such cells lay from about 1.5 eV under measured ones (SiO₂ and AlN) to about 1 over (Nb₂O₅), so whether a level near an edge is in a real film's gap isn't settled.", "check_against_measurements": "We found no measured level of an identified defect in an amorphous nitride. In HSE06, eleven vertical levels in amorphous oxides were 0.9 eV from measured absorption, photoemission and detrapping energies (root mean square), which misses our bar of 0.6, though an absorption also has the attraction that these leave out. The error in a change was 1.2 eV, against 2.1 for predicting none. HSE06's thermodynamic levels in two silicate glasses failed against redox potentials in melts: under 80% of pairs were in order, and changes were worse than predicting none. A melt compensates each charge and these cells don't, and the errors follow the defect's charge, by about 1 eV for each unit.", "definitions": "A level is the Fermi level at which two relaxed charges are equal in energy, whatever barrier lies between them. A vertical level keeps the atoms of its first charge, and has no attraction between electron and hole. Each method's edges are its own highest filled and lowest empty levels of the same cell with nothing added. They can be tail states, and they and the film's own traps can lie on the miscoordinated atoms that a fast quench leaves. U is the level at which a charge gains an electron less that at which it loses one. It is given only at sites where every carrier is on or beside the defect, and the spin on the Re changes in both steps with no bond between anions made or broken, so its mean needn't be the difference of the mean levels. A carrier counts as spread if under about half of it lies in a sphere of 15 atoms' volume. So small a cell can't hold a shallow, hydrogen-like state. A state with no unpaired electron is spin-restricted. Each method has its own state of each charge, which is the lowest that it found, except that one with a spread carrier has to be 0.7 eV lower to count, and one with a carrier trapped elsewhere 0.5 eV. Charges that weren't tried can be lower, as the film itself can trap further carriers. A bond is any contact within 0.45 Å of the covalent radii's sum that no third atom bridges at over 80°. Formation energies have the Fermi level at the method's own valence edge, and exchange atoms with hcp Re and Si. They leave out what the glass itself gained, where undoing the defect shows a gain. If the Re held all the change, its formal valence would be the charge plus 4. An atom's spin or share is that in its Voronoi cell.", "charges_tried": ["+2", "+1", "0", "−1"], "charges_left_out_as_too_large_for_the_cell": ["+3"], "site": "3 of 6", "place_angstrom": [7.17, 0.12, 0.64], "bonds_of_the_Si_that_was_there_in_r2scan": "O at 1.59, O at 1.60, O at 1.64, N at 1.73 Å", "the_host_cells_atoms_by_number_of_bonds_in_r2scan": {"N": {"2": 1, "3": 42, "4": 1}, "O": {"2": 22}, "Si": {"4": 44}}, "structure_before_relaxing_made_from_the_r2scan_host": {"lattice_angstrom": [[10.882, 0.043, 0.028], [0.043, 10.531, -0.112], [0.028, -0.112, 10.928]], "positions_angstrom": {"N1": [3.54, 1.75, 7.59], "N2": [4.37, 1.35, 4.31], "N3": [6.91, 5.54, 5.62], "N4": [8.77, 7.48, 9.7], "N5": [7.25, 0.51, 3.97], "N6": [9.35, 7.92, 1.51], "N7": [2.83, 6.59, 3.69], "N8": [6.58, 8.0, 3.61], "N9": [4.87, 3.47, 5.88], "N10": [1.33, 0.74, 10.61], "N11": [2.66, 8.43, 6.0], "N12": [3.5, 10.51, 1.54], "N13": [9.22, 5.3, 0.28], "N14": [0.47, 10.29, 5.78], "N15": [8.69, 10.05, 10.65], "N16": [6.85, 6.48, 1.31], "N17": [10.92, 7.11, 3.71], "N18": [3.89, 5.09, 1.37], "N19": [2.04, 6.16, 10.32], "N20": [1.95, 9.88, 8.11], "N21": [6.34, 1.31, 6.62], "N22": [5.47, 5.63, 9.98], "N23": [1.88, 7.98, 1.6], "N24": [10.77, 5.55, 8.6], "N25": [2.93, 4.0, 3.85], "N26": [4.69, 7.68, 1.34], "N27": [8.09, 1.67, 8.77], "N28": [4.8, 7.43, 5.56], "N29": [6.72, 2.89, 4.08], "N30": [7.58, 9.65, 8.17], "N31": [2.05, 2.85, 5.73], "N32": [10.25, -0.04, 8.55], "N33": [5.35, 5.42, 3.75], "N34": [8.02, 5.11, 8.52], "N35": [9.54, 5.86, 6.01], "N36": [0.86, 2.49, 1.92], "N37": [0.3, 8.65, 10.29], "N38": [3.69, 9.12, 3.49], "N39": [1.55, 3.73, 10.6], "N40": [7.3, 3.44, 10.73], "N41": [10.88, 4.27, 4.09], "N42": [4.73, 9.72, 7.41], "N43": [5.84, 3.13, 8.7], "N44": [8.96, 3.05, 2.29], "O45": [6.29, 0.71, 10.39], "O46": [0.34, 7.77, 7.07], "O47": [1.95, 0.72, 3.89], "O48": [6.03, 8.27, 9.91], "O49": [2.86, 8.91, 10.51], "O50": [10.34, 1.63, 4.09], "O51": [3.95, 7.26, 8.25], "O52": [1.28, 5.48, 6.0], "O53": [9.19, 1.22, 6.46], "O54": [0.64, 2.01, 7.7], "O55": [7.22, 1.41, 1.57], "O56": [8.78, 5.78, 3.1], "O57": [8.95, 8.87, 4.18], "O58": [8.04, 3.49, 6.53], "O59": [10.03, 2.57, 10.71], "O60": [1.28, 5.42, 1.89], "O61": [6.84, 9.31, 5.75], "O62": [6.55, 7.17, 7.9], "O63": [6.74, 9.43, 1.44], "O64": [3.84, 0.51, 9.84], "O65": [0.08, 9.72, 2.98], "O66": [2.2, 4.15, 8.12], "Si67": [9.97, 5.73, 4.25], "Si68": [1.35, 4.88, 9.32], "Si69": [1.69, 7.78, 10.83], "Si70": [1.44, 6.79, 2.74], "Si71": [4.1, 8.18, 6.9], "Si72": [7.39, 8.16, 8.93], "Si73": [6.05, 1.45, 4.75], "Si74": [6.26, 7.97, 1.94], "Si75": [8.14, 5.13, 6.73], "Si76": [8.88, 3.58, 0.58], "Si77": [2.27, 5.05, 0.65], "Si78": [10.57, 2.9, 3.01], "Si79": [2.83, 0.15, 0.1], "Si80": [5.19, 6.1, 0.76], "Si81": [2.08, 2.7, 7.38], "Si82": [3.43, 8.73, 1.81], "Si83": [6.05, 4.27, 4.82], "Si84": [6.04, 6.73, 4.68], "Si85": [7.97, 2.02, 7.12], "Si86": [0.76, 10.09, 9.39], "Si87": [3.78, 5.25, 3.12], "Si88": [1.28, 9.05, 6.69], "Si89": [0.08, 6.16, 6.92], "Si90": [3.43, 7.88, 4.6], "Si91": [3.47, 0.17, 8.29], "Si92": [5.33, 7.04, 9.05], "Si93": [7.73, 2.02, 2.98], "Si94": [10.62, 0.82, 7.11], "Si95": [6.78, 2.12, 9.77], "Si96": [1.5, 4.24, 4.89], "Si97": [6.36, 10.09, 7.05], "Si98": [6.67, 4.49, 9.46], "Si99": [3.39, 0.25, 3.37], "Si100": [0.43, 0.3, 4.22], "Si101": [3.54, 2.79, 4.89], "Si102": [10.03, 8.44, 3.06], "Si103": [8.55, 6.32, 1.54], "Si104": [0.7, 2.42, 0.31], "Si105": [5.05, 2.54, 7.3], "Si106": [9.27, 5.8, 9.52], "Si107": [8.68, 0.1, 9.11], "Si108": [9.56, 8.53, 10.86], "Si109": [7.42, 9.37, 4.25], "Re110": [7.17, 0.12, 0.64]}}, "gap_in_hse06_ev": 4.23, "gap_in_r2scan_ev": 3.28, "levels": [{"charges": "+2/+1", "above_valence_edge_in_hse06_ev": -0.24, "below_conduction_edge_in_hse06_ev": 4.47, "above_valence_edge_in_r2scan_ev": -0.63, "notes_on_hse06": ["Here it lies below the valence edge, so charge +2 is at best metastable.", "Here a carrier lies mainly on the film's atoms beyond the defect's first neighbours at charge +2 and +1, in a trap that the film has anyway or that the defect made."]}, {"charges": "+1/0", "above_valence_edge_in_hse06_ev": 0.4, "below_conduction_edge_in_hse06_ev": 3.83, "above_valence_edge_in_r2scan_ev": -0.19, "notes_on_hse06": ["Here a carrier lies mainly on the film's atoms beyond the defect's first neighbours at charge +1, in a trap that the film has anyway or that the defect made."]}, {"charges": "0/−1", "above_valence_edge_in_hse06_ev": 1.97, "below_conduction_edge_in_hse06_ev": 2.27, "above_valence_edge_in_r2scan_ev": 1.11}], "vertical_levels": [{"from_charge": "0", "to_charge": "−1", "above_valence_edge_in_hse06_ev": 3.26, "below_conduction_edge_in_hse06_ev": 0.97}, {"from_charge": "−1", "to_charge": "0", "above_valence_edge_in_hse06_ev": 0.11, "below_conduction_edge_in_hse06_ev": 4.12}], "states_in_hse06": [{"charge": "+2", "unpaired_electrons": 1, "carriers": "some trapped elsewhere in the film", "formation_energy_in_r2scan_ev": 7.05, "correction_included_in_hse06_ev": 1.39, "bonds_of_the_added_Re": "O at 1.82, O at 1.84, O at 1.87, N at 1.98, O at 2.24 Å", "atoms_with_most_spin": [{"atom": "Re110", "spin": 1.42}, {"atom": "N36", "spin": -0.84, "from_the_added_atom_angstrom": 5.9, "bonds": "Si at 1.71, Si at 1.71 Å"}, {"atom": "N15", "spin": 0.14, "from_the_added_atom_angstrom": 2.0, "bonds": "Si at 1.77, Si at 1.81, Re at 1.98 Å"}, {"atom": "O63", "spin": 0.11, "from_the_added_atom_angstrom": 1.8, "bonds": "Si at 1.64, Re at 1.84 Å"}], "other_minima": [{"uncorrected_energy_over_this_in_hse06_ev": 0.0, "unpaired_electrons": 3}], "unpaired_electrons_tried_in_either_method": [1, 3], "starts": {"HSE06": 4, "r²SCAN": 14}, "largest_force_ev_per_angstrom": 0.044, "relaxed_positions_of_atoms_that_moved_over_0.15_angstrom": {"N8": [6.59, 7.91, 3.75], "N15": [8.56, 10.0, 10.58], "N22": [5.53, 5.77, 10.02], "N43": [5.88, 3.29, 8.57], "N44": [8.85, 2.88, 2.17], "O45": [6.13, 0.86, 9.97], "O48": [6.21, 8.51, 10.01], "O51": [3.99, 7.43, 8.41], "O55": [6.74, 1.34, 1.53], "O62": [6.53, 7.29, 8.01], "O63": [7.05, 9.2, 1.69], "Si72": [7.52, 8.25, 8.9], "Si74": [6.3, 7.81, 2.12], "Si78": [10.4, 2.86, 3.04], "Si92": [5.37, 7.23, 9.18], "Si93": [7.55, 1.95, 2.87], "Si95": [6.82, 2.26, 9.58], "Re110": [6.66, -0.13, 0.45]}}, {"charge": "+1", "unpaired_electrons": 2, "carriers": "some trapped elsewhere in the film", "lowest_of_the_charges_tried_at_fermi_levels": "below 0.40 eV", "formation_energy_in_r2scan_ev": 6.42, "correction_included_in_hse06_ev": 0.49, "bonds_of_the_added_Re": "O at 1.90, O at 1.93, O at 1.94, N at 2.00, O at 2.24 Å", "atoms_with_most_spin": [{"atom": "Re110", "spin": 2.21}, {"atom": "N36", "spin": -0.84, "from_the_added_atom_angstrom": 5.9, "bonds": "Si at 1.71, Si at 1.72 Å"}, {"atom": "O63", "spin": 0.17, "from_the_added_atom_angstrom": 1.9, "bonds": "Si at 1.61, Re at 1.93 Å"}, {"atom": "O45", "spin": 0.17, "from_the_added_atom_angstrom": 1.9, "bonds": "Si at 1.58, Re at 1.94 Å"}], "other_minima": [{"uncorrected_energy_over_this_in_hse06_ev": 0.0, "unpaired_electrons": 4}, {"uncorrected_energy_over_this_in_hse06_ev": 0.75, "unpaired_electrons": 0, "carriers": "on or beside the defect"}], "unpaired_electrons_tried_in_either_method": [0, 2, 4], "starts": {"HSE06": 5, "r²SCAN": 15}, "largest_force_ev_per_angstrom": 0.018, "relaxed_positions_of_atoms_that_moved_over_0.15_angstrom": {"N8": [6.57, 7.87, 3.77], "N15": [8.58, 9.97, 10.57], "N43": [5.89, 3.3, 8.56], "N44": [8.85, 2.9, 2.17], "O45": [6.08, 0.88, 9.94], "O48": [6.2, 8.47, 10.01], "O51": [3.99, 7.42, 8.41], "O55": [6.76, 1.44, 1.46], "O61": [6.76, 9.42, 5.66], "O62": [6.54, 7.29, 8.0], "O63": [7.05, 9.23, 1.84], "Si72": [7.52, 8.25, 8.9], "Si74": [6.32, 7.82, 2.12], "Si78": [10.39, 2.87, 3.04], "Si84": [5.99, 6.68, 4.81], "Si92": [5.38, 7.21, 9.17], "Si93": [7.51, 1.96, 2.81], "Si95": [6.8, 2.24, 9.61], "Re110": [6.65, -0.16, 0.44]}}, {"charge": "0", "unpaired_electrons": 3, "carriers": "on or beside the defect", "lowest_of_the_charges_tried_at_fermi_levels": "above 0.40 eV and below 1.97 eV", "formation_energy_in_r2scan_ev": 6.23, "bonds_of_the_added_Re": "O at 1.90, O at 1.93, O at 1.93, N at 2.00, O at 2.25 Å", "atoms_with_most_spin": [{"atom": "Re110", "spin": 2.21}, {"atom": "O63", "spin": 0.17, "from_the_added_atom_angstrom": 1.9, "bonds": "Si at 1.61, Re at 1.93 Å"}, {"atom": "O45", "spin": 0.17, "from_the_added_atom_angstrom": 1.9, "bonds": "Si at 1.58, Re at 1.93 Å"}, {"atom": "O55", "spin": 0.15, "from_the_added_atom_angstrom": 1.9, "bonds": "Si at 1.64, Re at 1.90 Å"}], "unpaired_electrons_tried_in_either_method": [1, 3], "starts": {"HSE06": 1, "r²SCAN": 9}, "largest_force_ev_per_angstrom": 0.026, "relaxed_positions_of_atoms_that_moved_over_0.15_angstrom": {"N8": [6.57, 7.87, 3.77], "N15": [8.57, 9.97, 10.57], "N43": [5.9, 3.3, 8.58], "N44": [8.85, 2.91, 2.19], "O45": [6.09, 0.89, 9.96], "O48": [6.2, 8.47, 10.02], "O51": [3.99, 7.42, 8.41], "O55": [6.75, 1.44, 1.49], "O61": [6.76, 9.42, 5.67], "O62": [6.54, 7.29, 8.01], "O63": [7.05, 9.23, 1.86], "Si72": [7.52, 8.26, 8.92], "Si74": [6.32, 7.82, 2.13], "Si84": [5.99, 6.67, 4.82], "Si92": [5.38, 7.22, 9.18], "Si93": [7.53, 1.97, 2.83], "Si95": [6.81, 2.25, 9.62], "Re110": [6.65, -0.15, 0.46]}}, {"charge": "−1", "unpaired_electrons": 2, "carriers": "on or beside the defect", "lowest_of_the_charges_tried_at_fermi_levels": "above 1.97 eV", "formation_energy_in_r2scan_ev": 7.34, "correction_included_in_hse06_ev": 0.09, "bonds_of_the_added_Re": "O at 1.90, O at 1.96, O at 1.96, N at 2.22, N at 2.31 Å", "atoms_with_most_spin": [{"atom": "Re110", "spin": 1.63}, {"atom": "O63", "spin": 0.11, "from_the_added_atom_angstrom": 1.9, "bonds": "Si at 1.58, Re at 1.90 Å"}], "unpaired_electrons_tried_in_either_method": [0, 2, 4], "starts": {"HSE06": 1, "r²SCAN": 19}, "largest_force_ev_per_angstrom": 0.035, "relaxed_positions_of_atoms_that_moved_over_0.15_angstrom": {"N5": [6.8, 0.18, 3.66], "N8": [6.55, 7.79, 3.7], "N15": [8.71, 10.15, 10.8], "N29": [6.88, 2.8, 4.21], "N40": [7.4, 3.54, 10.63], "N44": [8.94, 3.25, 2.12], "O45": [6.39, 0.88, 10.55], "O55": [6.24, 2.18, 1.76], "O63": [7.1, 9.1, 1.56], "Si73": [6.04, 1.34, 4.62], "Si74": [6.31, 7.82, 2.03], "Si76": [8.96, 3.7, 0.42], "Si84": [5.99, 6.6, 4.76], "Si93": [7.56, 2.43, 2.66], "Si107": [8.64, 0.14, 9.26], "Si109": [7.31, 9.23, 4.22], "Re110": [7.07, 0.45, 1.37]}}]}